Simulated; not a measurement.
{"formula": "Li2GaBO4", "space_group": "I-4", "property": "effective masses", "method": {"name": "r²SCAN without spin–orbit coupling or phonons, as the bare bands' conductivity masses, averaged over each edge's carriers at 300 K", "program": "The DFT code and BoltzTraP2 26.3.1", "known_error": "We have no test on bands as narrow as its holes', whose masses depend strongly on the functional, and whose real carriers often hop as small polarons, while in our tests the electrons' masses of 12 semiconductors were 8% off HSE06's."}, "notes": ["A carrier's mass is the harmonic mean over directions.", "The distance to the next band is the least at one k-point, among the states within 0.1 eV of the edge.", "Coordinates of k are in the reciprocal axes of the conventional cell.", "The remaining notes are on the crystal's structure and ground state.", "The gap in r²SCAN is typically 20 to 30% too narrow, by our tests."], "values": {"electron_mass_mₑ": 0.56, "electron_masses_by_direction_mₑ": {"in the ab plane": 0.59, "along c": 0.5}, "electron_density_of_states_mass_mₑ": 0.55, "effective_density_of_conduction_states_at_300_K_per_cm3": 1e+19, "conduction_bottom_at": "Γ", "distance_to_the_next_conduction_band_eV": 1.89, "hole_mass_mₑ": 3.3, "hole_masses_by_direction_mₑ": {"in the ab plane": 3.8, "along c": 2.7}, "hole_density_of_states_mass_mₑ": 8.4, "effective_density_of_valence_states_at_300_K_per_cm3": 6.1e+20, "valence_top_at": "zone-boundary point k = (0.5, 0.5, 0)", "distance_to_the_next_valence_band_eV": 0.24}, "structure": {"cell": {"a": 4.344, "c": 7.531}, "sites": [["Li", "2a", 0, 0, 0], ["Li", "2c", 0, 0.5, 0.25], ["Ga", "2b", 0, 0, 0.5], ["B", "2d", 0, 0.5, 0.75], ["O", "8g", 0.1929, 0.2912, 0.6391]], "relaxed_in": "r²SCAN", "starting_structure": "a calculated one from the Alexandria database"}, "ground_state": {"method": "r²SCAN", "program": "dft", "energy_above_hull_meV_per_atom": 31, "magnetic_order": "none"}, "run_times": {"this_property": ["r²SCAN single point with band energies, 5 runs (8 atoms, 128 k-points): from 6 s (bands at 88 k-points) to 15 s (bands at 118 k-points) on 4 vCPUs (Intel Xeon), summing to 56 s.", "BoltzTraP2, band interpolation and Boltzmann transport (8 atoms, 4 bands, 469 irreducible k-points): 12 s on 4 vCPUs (AMD EPYC).", "Together these used 4.5 vCPU-minutes."]}}